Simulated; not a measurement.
{"formula": "Eu2CdAs2", "space_group": "Cmc2_1", "property": "orbital make-up of the electronic states", "method": {"name": "r²SCAN+rVV10, with Löwdin's projections of the states", "program": "our DFT code", "known_error": "In our tests on 61 crystals, our DFT code and VASP agreed within 0.05 eV on a centre and 1 point on a share nine times in ten, but another choice of orbitals often changes a share by 10 to 60% of itself, and typically moves a centre by 0.1 eV, or by 0.3 for an early metal's d and 0.7 for a metal's p."}, "notes": ["Our DFT code projects the states on free atoms' orbitals, made orthogonal by Löwdin's method, and our own script averages over energy, so counts and shares are approximate.", "A shell's centre is the mean energy of the middle 80% of its filled states, over all its element's atoms, and its marks are the means around their 10% and 90% points. Its count includes its share of the bonds, so a formally empty shell has one too.", "In our tests against measurement (in arXiv:1505.05245 and arXiv:2007.11150), r²SCAN put the d states of Zn and Cd 1.6 to 3.2 eV too high.", "Energies are from the Fermi level, and states are counted down to −12 eV, or −17 for Eu 5d, Cd 4d, As 4s and As 4p. A shell may have gaps between its marks, so its centre is a mean and needn't be a level. Weight in a distant band can pull a mark far out, and the centre too.", "Densities of states are of both spins, and are converged to about 5%, except beside narrow peaks and in dips. Those at the Fermi level are averaged over about 0.1 eV, so beside a steep edge they take in its tail.", "The rest of the states lies in shells that aren't named, such as most elements' outer s, or in no orbital, as between the atoms. Most metals' empty p shells aren't projected on, so their neighbours' counts and shares take in part of that weight.", "The d shell of Eu is wide enough to take in part of the neighbours' states, so its weight in the filled states and at the Fermi level can be too high.", "These states are calculated without spin–orbit coupling, which would split Eu 4f.", "The remaining notes are on the crystal's structure and ground state.", "r²SCAN can make the volume of a compound of divalent Eu 5% too small."], "caution": "The crystal's structure or ground state is in some doubt; see the notes after the results.", "values": {"filled_shells": {"Eu 5d": {"electrons_per_atom": 1.6, "centre_eV": null, "lower_mark_eV": null, "upper_mark_eV": -1.4}, "Eu 4f": {"electrons_per_atom": 6.9, "centre_eV": -0.35, "lower_mark_eV": -0.4, "upper_mark_eV": -0.2}, "Cd 4d": {"electrons_per_atom": 9.9, "centre_eV": -9.76, "lower_mark_eV": -10.4, "upper_mark_eV": -9.3}, "As 4s": {"electrons_per_atom": 1.5, "centre_eV": -11.16, "lower_mark_eV": -11.7, "upper_mark_eV": -8.4}, "As 4p": {"electrons_per_atom": 4.0, "centre_eV": -2.87, "lower_mark_eV": -4.8, "upper_mark_eV": -1.9}}, "states_at_the_fermi_level_per_eV_per_atom": 0.096, "mean_states_per_eV_per_atom_in_ranges_from_the_fermi_level": {"−1.5 to 0 eV": 1.88, "−0.3 to 0 eV": 2.49, "0 to 0.3 eV": 0.07, "0 to 1.5 eV": 0.44}, "shares_at_the_fermi_level_percent": {"Eu 4f": 73, "Eu 5d": 16, "As 4p": 7, "the rest": 2}, "states_at_the_fermi_level_per_eV_per_atom_of_its_element": {"Eu 5d": 0.039, "Eu 4f": 0.18, "Cd 4d": 0.001, "As 4s": 0.001, "As 4p": 0.018}}, "structure": {"cell": {"a": 4.386, "b": 16.641, "c": 7.298}, "sites": [["Eu", "4a", 0, 0.0332, 0], ["Eu", "4a", 0, 0.2008, 0.341], ["Cd", "4a", 0, 0.4016, 0.1616], ["As", "4a", 0, 0.1787, 0.7628], ["As", "4a", 0, 0.4361, 0.7906]], "relaxed_in": "r²SCAN+rVV10", "starting_structure": "a measured one from the Crystallography Open Database"}, "ground_state": {"method": "r²SCAN+rVV10", "program": "our DFT code", "energy_above_hull_meV_per_atom": 0, "magnetic_order": "ferromagnetic"}, "notes_on_the_results": {"notes": ["Part of Eu 5d lies far down, among the s bands, which pull its lower mark down to −11.0 eV, and can pull its centre too, which comes out at −3.93 eV, so neither is given as a value.", "Within 1.5 eV of the Fermi level the density of states, per eV and atom and averaged over about 0.1 eV, is highest (11.38) at −0.35 eV. It stays above half of that from −0.47 to −0.23 eV. Unaveraged, it is under 0.002, as in a gap or a very light band, from about −1.21 to −0.66 eV.", "The remaining notes are on the crystal's structure and ground state.", "Its volume ends 5% smaller than in the measured structure from which it began, which is beyond the usual error.", "r²SCAN puts europium's filled 4f states too high, which often closes a gap, and then makes its magnetic order unreliable. In that functional the crystal's electrons nearly fill whole bands, so the real one may well be a semiconductor.", "r²SCAN+rVV10 can choose the wrong magnetic order in a metal."]}, "run_times": {"this_property": ["Our DFT code, r²SCAN+rVV10 single point with density of states (10 atoms, 405 k-points, 2,304-point k-mesh for the density of states, spin-polarised): 4.9 min on 16 vCPUs (AMD EPYC)."]}}